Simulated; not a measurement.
{"property": "adsorption energy", "adsorbate": "EtOH", "adsorbate_name": "ethanol", "adsorbate_formula": "C2H6O", "surface": "bare NiSi(010), in the setting Pnma, whose b is the shortest axis", "series": ["Adsorption of water and the alcohols, ROH, on bare NiSi(010), in the setting Pnma, whose b is the shortest axis, changing the group R", "Adsorption of ethyl compounds, EtX, on bare NiSi(010), in the setting Pnma, whose b is the shortest axis, changing the head group X", "Adsorption of EtOH on bare silicides and aluminides, changing the compound"], "definition": "The energy of the slab with one adsorbate, less those of the relaxed clean slab and the free adsorbate, so that a negative one means binding. It has no zero-point, thermal or spin–orbit term.", "method": "Plane-wave PAW DFT, with a dipole correction and Gaussian smearing of 0.2 eV, extrapolated to none. r²SCAN+rVV10 relaxed the slabs at a cutoff of 570 eV with a shifted 2×2 mesh, and their energies are single points with a shifted 3×3 mesh. rev-vdW-DF2 and vdW-DF2 each relaxed the lowest structure and its references again, with no search of its own (so a looser form may be lower in it) and with the slab scaled to its own lattice, at 510 eV (570 for vdW-DF2). The free adsorbate is in a box, at Γ with 0.01 eV of smearing, relaxed from a conformer that the learned potential OrbMol chose. The DFT code's cutoffs are the middle of a smooth edge, and its single points have its search for lower electronic states. The slab's runs have no spin.", "slab": "The slab was cut from the bulk crystal, with 5 atomic layers. The lowest 2 are held at the bulk's places. Its cell has 40 Ni and 40 Si, and one adsorbate on one side, which is 0.89 per nm².", "search": "The learned potential PET-MAD with D3 and another learned potential proposed poses from 240 starts and 48 further moves. DFT took a few steps in 10 trials, and went on to relax 5. The search was for the whole molecule, and didn't look for its reactions, whose products may lie much lower. Starts were put in contact, so a barrier may lie between the gas and a structure here.", "known_errors": "This sort of face wasn't checked against measurements. On others r²SCAN+rVV10 mostly bound small adsorbates too strongly, with mean errors of 23% for atoms, radicals and CO on bare metals, 31% for other molecules there and 41% on bare conducting compounds. Against the RPA on its own structures, on Cu, Ru, Mo and TiN, r²SCAN+rVV10 bound molecules more strongly by 0.42 eV on average (44%, in 38 cases), and atoms and radicals by 0.45 eV (12%, in 17). rev-vdW-DF2 did so by 21% and 13%. In 70 random cases, two searches that were at least as thorough as this one differed by over 0.05 eV in five (by up to 1.2 eV, or about 50%), and in a sixth only one of them found a minimum with the molecule whole. So a lower structure is missed in a few per cent or more. In 25 cases, 1.3 to 2 times the area moved the energy by 0.02 eV on average (1%), and 0.19 at most. On ten metallic faces two more held layers moved CO's and O's energies by 0.06 eV on average (2%), and by 0.13 at most.", "notes": ["This five-layer slab takes a (1×2) distortion of up to 0.5 Å, which is calculated and not a measured one, and an adsorbate can change it.", "The energies here count from a higher, metastable form."], "adsorption_energy_eV": {"r²SCAN+rVV10": -1.2, "rev-vdW-DF2": -0.98, "vdW-DF2": -0.62}, "agreement": "The 3 functionals agree on the sign. They span 0.58 eV, or 48% of r²SCAN+rVV10's value.", "log10_of_the_desorption_rate_per_s": {"about": "Only an estimate, which takes the binding energy for the barrier. Its prefactor of 1e16 per second is assumed, and could be off by two or three powers of ten. Each 0.1 eV of error in the energy is about another, and r²SCAN+rVV10 mostly binds too strongly, so the true rate is probably higher, and may lie outside the range. A reaction may come first.", "150 °C": {"r²SCAN+rVV10": 2, "range_over_the_functionals": [2, 9]}, "300 °C": {"r²SCAN+rVV10": 5, "range_over_the_functionals": [5, 11]}}, "in_r²SCAN+rVV10": {"geometry": {"about": "A bond here is a distance within 0.4 Å of the sum of two covalent radii, or 0.3 Å with H.", "binding": "Its O is bonded to 1 Si of the surface.", "bonds_to_the_surface": {"adsorbate O (which had bonds to 1 C and 1 H) to surface Si": {"ang": [1.85], "bond_index_ICOBI": [0.48]}}, "height_of_its_lowest_O_over_the_outermost_Ni_and_Si_ang": 1.62, "its_most_changed_bonds_free_and_adsorbed_ang": {"C–O": [[1.426, 1.48]], "O–H": [[0.96, 1.008]]}, "angles_free_and_adsorbed_deg": {"at its bonded O": [[108.3], [110.9]]}, "largest_move_in_the_slab_but_for_H_ang": {"Si": 0.1}, "shortest_distance_to_its_periodic_images_ang": 7.81}, "parts_of_the_energy_eV": {"straining_the_slab": 0.06, "straining_the_adsorbate": 0.15, "joining_the_two_in_those_shapes": -1.41}, "rVV10's_term_within_the_whole_eV": -0.28, "bader_charges_e": {"net_on_the_adsorbate's_atoms": -0.15, "at_its_closest_bonds_before_and_after": {"adsorbate O (which had bonds to 1 C and 1 H)": [-1.11, -1.3], "surface Si": [0.27, 0.74]}}, "dipole_of_the_free_adsorbate_debye": 1.54, "work_function_clean_and_covered_eV": [4.81, 3.96], "other_relaxed_structures": [{"binding": "Its O is bonded to 1 Ni of the surface.", "closest_bonds": ["adsorbate O (which had bonds to 1 C and 1 H) to surface Ni, 2.10 Å"], "energy_from_the_same_zero_eV": -0.85}], "structure": {"about": "In Å, from the slab's nearest atom, with z along the outward normal.", "cell_ang": [[10.179, 0.0, 0.0], [0.0, 11.095, 0.0], [0.0, 0.0, 28.0]], "adsorbate": ["C -0.10 0.68 3.44", "C 1.04 0.01 2.73", "O 0.49 -0.78 1.60", "H -0.82 -0.06 3.82", "H -0.62 1.37 2.78", "H 0.29 1.25 4.29", "H 1.74 0.73 2.30", "H 1.57 -0.71 3.35", "H 1.09 -1.56 1.39"], "nearest_atoms_of_the_slab": ["Si 0.00 0.00 0.00", "Si 2.58 -2.71 0.11", "Ni 0.97 -1.65 -1.46", "Ni 0.86 -4.12 0.00", "Ni 3.39 1.44 -0.01", "Ni 0.88 2.19 -0.14", "Ni -1.70 1.45 -0.03", "Si 1.90 0.55 -1.44", "Ni -1.58 -1.06 -1.35", "Ni 3.51 -1.06 -1.38", "Si -0.63 -3.28 -1.45", "Si 2.68 3.67 -0.02"]}}, "as_the_other_functionals_relaxed_it": {"rev-vdW-DF2": {"lattice_longer_by_percent": 0.9, "bond_from_its_O_to_Si_ang": 1.88, "clean_slab's_largest_move_from_r²SCAN+rVV10's_scaled_one_ang": 0.5}, "vdW-DF2": {"lattice_longer_by_percent": 4.0, "bond_from_its_O_to_Si_ang": 1.96, "clean_slab's_largest_move_from_r²SCAN+rVV10's_scaled_one_ang": 0.5}}, "orbital_levels_from_the_vacuum_eV": {"about": "An empty level within 1.2 eV of the vacuum is left out.", "r²SCAN+rVV10": {"free_adsorbate": {"highest_filled": -6.51}}}, "runs_below": "They are those on the slab with its adsorbate, and any that ran out of memory. The references' had like inputs, and are left out with their warnings. The first steps were stopped after six on purpose, which the DFT code can call a failure.", "run_times": ["relaxations with a learned potential, and not DFT (89 atoms): 30 s on one shared H100.", "search for poses with the learned potential PET-MAD-S 1.6.0 and D3 (89 atoms): 888 s on 16 vCPUs (AMD EPYC).", "r²SCAN+rVV10 first steps from several poses in the DFT code, 3 runs (89 atoms): 486 to 1,088 s each on 8 vCPUs (AMD EPYC).", "r²SCAN+rVV10 relaxation, 5 runs (89 atoms): 271 to 995 s each on 8 vCPUs (AMD EPYC, Intel Xeon).", "run in the DFT code that needed more memory, 2 runs: 479 to 549 s each on 8 vCPUs (AMD EPYC).", "r²SCAN+rVV10 single point, 2 runs (89 atoms): 276 to 441 s each on 16 vCPUs (AMD EPYC).", "r²SCAN+rVV10 single point, 4 runs (89 atoms): 337 to 519 s each on 8 vCPUs (AMD EPYC).", "rev-vdW-DF2 relaxation (89 atoms): 722 s on 8 vCPUs (AMD EPYC).", "rev-vdW-DF2 single point (89 atoms): 155 s on 8 vCPUs (AMD EPYC).", "vdW-DF2 relaxation (89 atoms): 852 s on 8 vCPUs (AMD EPYC).", "vdW-DF2 single point (89 atoms): 137 s on 8 vCPUs (AMD EPYC)."]}